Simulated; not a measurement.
{"formula": "ZrNiRhIr", "space_group": "Pmmm", "property": "Bader charges", "method": {"name": "r²SCAN, with Bader's analysis of the density", "program": "our DFT code", "known_error": "In our tests on over 100 crystals, our DFT code's and VASP's mean charges of an element differed by 0.01 e in the median, and by about 0.3 e at most, in perchlorates, where our DFT code's match a calculation with all the electrons."}, "notes": ["A Bader charge is not an oxidation state: in a salt it's usually smaller, and in an alloy it also counts how the atoms share the space.", "Our own script averages the atoms' charges, and gives any maximum of the density on a bond between two like atoms of a non-metal or metalloid to those atoms.", "Electrons between the atoms, as in an electride, count as an atom's unless the density has a maximum there.", "The values leave out spin–orbit coupling."], "caution": "The crystal's structure or ground state is in some doubt; see the notes after the results.", "structure": {"cell": {"a": 3.784, "b": 3.908, "c": 3.951}, "sites": [["Zr", "1a", 0, 0, 0], ["Ni", "1g", 0, 0.5, 0.5], ["Rh", "1f", 0.5, 0.5, 0], ["Ir", "1d", 0.5, 0, 0.5]], "relaxed_in": "r²SCAN", "starting_structure": "a calculated one from the Alexandria database"}, "values": {"mean_charges_e": {"Zr": 1.75, "Ni": -0.13, "Rh": -0.62, "Ir": -1.0}, "mean_basin_volumes_Å3": {"Zr": 11.5, "Ni": 12.0, "Rh": 16.2, "Ir": 18.7}}, "ground_state": {"method": "r²SCAN", "program": "our DFT code", "energy_above_hull_meV_per_atom": 16, "magnetic_order": "ferromagnetic", "kind_of_order_is_decided_in_this_method": false}, "notes_on_the_results": {"notes": ["The remaining notes are on the crystal's structure and ground state.", "The magnetic order is undecided, since the lowest states are too close to rank with confidence. DFT often gives a metal weak moments that the real one lacks, so this one's may not be real."]}, "run_times": {"this_property": ["Our DFT code, r²SCAN single point with Bader charges (4 atoms, 3,456 k-points, spin-polarised): 51 s on 16 vCPUs (AMD EPYC)."]}}